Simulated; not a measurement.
{"formula": "Mg2In3Sn4", "space_group": "C2/m", "property": "Mössbauer parameters", "of": {"nucleus": "119Sn"}, "method": {"name": "r²SCAN", "program": "dft", "known_error": "In our tests its isomer shifts missed 27 measured ones by 0.12 mm/s on average, and its splittings were typically a quarter off, and too large for tin(II)."}, "notes": ["The parameters are for atoms at rest. Velocities are for the γ ray of 23.87 keV. The splitting has the sign of eQVzz, for the excited level's tabulated quadrupole moment Q of −132 mb (Stone, IAEA, INDC(NDS)-0833, 2021). A site's number counts its element's sites in the structure's order.", "The isomer shift is against CaSnO₃ or SnO₂, from the density at the nucleus by a straight line that is fitted to the measured shifts of 27 sites. How well it ranks similar crystals hasn't been tested.", "Spin–orbit coupling is left out, which can move the gradients at and beside In and Sn. In our tests it moved some heavy elements' by next to nothing, and Bi's in Bi₂Se₃ by over half.", "The remaining notes are on the crystal's structure and ground state.", "r²SCAN puts grey tin, the reference for Sn, about 0.1 eV per atom too far below white tin, the metal (against the real difference in Mehl et al., arXiv:2010.07168). So a metal's formation energy can be about 0.1 eV too high for each Sn atom, as our fit to measured intermetallics also finds, with a wide scatter. That changes its energy above the hull only where elemental Sn is a competing phase."], "caution": "The crystal's structure or ground state is in some doubt; see the notes after the results.", "values": {"sites": {"Sn1": {"isomer_shift_mm_per_s": 2.39, "quadrupole_splitting_mm_per_s": 1.09, "Vzz_1e21_V_per_m2": -12.9, "asymmetry": 0.38, "Vzz_axis": "at 36° to its shortest bond (to Mg)"}, "Sn2": {"isomer_shift_mm_per_s": 2.44, "quadrupole_splitting_mm_per_s": 1.38, "Vzz_1e21_V_per_m2": -16.0, "asymmetry": 0.48, "Vzz_axis": "at 33° to its shortest bond (to Mg)"}}, "mean_isomer_shift_mm_per_s": 2.42}, "structure": {"cell": {"a": 9.123, "b": 4.091, "c": 13.093, "beta": 100.66}, "sites": [["Mg", "4i", 0.3358, 0, 0.7823], ["In", "2a", 0, 0, 0], ["In", "4i", 0.3203, 0, 0.4332], ["Sn", "4i", 0.0199, 0, 0.6847], ["Sn", "4i", 0.3494, 0, 0.1284]], "relaxed_in": "r²SCAN", "starting_structure": "a calculated one from the Alexandria database"}, "ground_state": {"method": "r²SCAN", "program": "dft", "energy_above_hull_meV_per_atom": 108, "magnetic_order": "none"}, "notes_on_the_results": {"notes": ["By Löwdin's projections, Sn1's valence shell holds 1.57 s and 2.88 p electrons, of which the p orbital along the axis of Vzz holds 1.13 electrons, and the two across it 0.87 each on average; Sn2's valence shell holds 1.60 s and 2.92 p electrons, of which the p orbital along the axis of Vzz holds 1.18 electrons, and the two across it 0.87 each on average. These counts move charge from anions to cations, so they compare only between sites with like neighbours, and to about 0.03 electron. In our tests such counts followed large changes of a gradient, but not always those of about 10%. In a few test crystals an s electron was worth about +3.6 mm/s of shift, and a p electron −0.4.", "The remaining notes are on the crystal's structure and ground state.", "The crystal's relaxation moved far from the starting structure."]}, "run_times": {"this_property": ["r²SCAN single point with electric field gradients, 2 runs (9 atoms): 17 s (864 k-points) and 32 s (1,800 k-points) on 16 vCPUs (AMD EPYC).", "r²SCAN single point (9 atoms, 384 k-points): 14 s on 16 vCPUs (AMD EPYC).", "Together these used 17 vCPU-minutes."]}}